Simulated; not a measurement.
{"formula": "LaNiPdZn", "space_group": "R3m", "property": "optical response and colour of a metal", "method": {"name": "r²SCAN", "program": "dft", "known_error": "In our tests on 21 metals, its reflectance near 633 nm missed the measured one by 4 percentage points in the median, but by 19 to 28 in copper, TiN and AuAl₂, and in an earlier test by 38 in VN."}, "notes": ["The spectrum is that of independent particles, without local fields or spin–orbit coupling. The free electrons' damping isn't calculated, but taken as 0.1 eV. The transitions between bands are smeared by 0.1 eV, and their lifetimes, which would smooth peaks and dips, are left out.", "A reflectance is a flat surface's at normal incidence, and the colour is that of its mirror reflection in daylight. They and ε are means over polarisations. The film is free-standing and has that mean ε, and the sunlight is AM1.5G. The sphere is far smaller than the wavelength, and a value for a range is a mean over photon energy.", "r²SCAN misplaces the f levels of La, so the transitions from or to them are unreliable.", "The lowest plasmon is taken as the first energy at which ε₁ rises through zero with an ε₂ under 2, or under 5 if that zero is sharp. The strongest peak of energy loss can lie far higher. Over 8 eV ε₁ often grazes zero, so the plasmon can be many eV wide, and another zero could have counted. Its energy hasn't been tested against measurement."], "structure": {"cell": {"a": 4.285, "c": 14.558}, "sites": [["La", "3a", 0, 0, 0], ["Ni", "3a", 0, 0, 0.2007], ["Pd", "3a", 0, 0, 0.7956], ["Zn", "3a", 0, 0, 0.5093]], "relaxed_in": "r²SCAN", "starting_structure": "a calculated one from the Open Quantum Materials Database"}, "values": {"unscreened_plasma_energy_of_free_electrons_eV": 4.19, "least_unscreened_plasma_energy_over_polarisations_eV": 3.11, "polarisation_of_plasmon_and_onset": "across c", "lowest_plasmon_eV": 8.64, "interband_onset_eV": null, "reflectance_percent": {"450 nm": 54, "550 nm": 59, "633 nm": 60, "650 nm": 59}, "permittivity_at_633_nm": {"ε1": -5.0, "ε2": 21}, "interband_ε2": {"0.5 eV": 66, "0.75 eV": 53, "1 eV": 30, "1.25 eV": 21, "1.5 eV": 21, "2 eV": 20, "3 eV": 9.9, "5 eV": 4.9}, "plasmonic_quality_−ε1/ε2_at_633_nm": 0.24, "colour_CIELAB": {"L*": 82, "a*": -2, "b*": 5, "C*": 5}, "sunlight_absorbed_by_an_opaque_piece_percent": 39, "daylight_through_a_10_nm_film_percent": 25, "width_of_hyperbolic_range_eV": 0.0, "absorption_of_a_small_sphere_in_water_um2_per_um3": {"400 to 700 nm": 19, "700 to 1350 nm": 5.6}, "mean_interband_ε2_from_800_to_2500_nm": 36}, "ground_state": {"method": "r²SCAN", "program": "dft", "energy_above_hull_meV_per_atom": 48, "magnetic_order": "none"}, "notes_on_the_results": {"notes": ["The free electrons' plasma energy is 4.19 eV (4.6 across c and 3.1 along c). The plasmon is given for light polarised across c, where the crystal conducts best. With the transitions between bands, the lowest plasmon lies at 8.64 eV, where that polarisation's ε₁ rises through zero and ε₂, with the free electrons' part, is 1.9.", "For light polarised across c, the ε₂ of the transitions between bands is already over 1 at 0.3 eV, the lowest energy that is looked at, so no onset is given. A clear window, in which it stays under 1 just above the plasmon, is looked for only where the plasmon lies under 5 eV.", "At 633 nm, by axis, ε is −9.4 + 21i across c and 3.7 + 20i along c. Depending on the polarisation, it reflects 64% across c and 51% along c, a contrast of 14 points by the unrounded values.", "The absorption of a small sphere of it in water has no strong, clear peak between 0.5 and 5 eV, but rises to 101 μm² per μm³ by 5 eV. The sphere's plasmon needs ε₁ near −3.5 and a small ε₂.", "From 1.02 eV to 3.56 eV, ε₁ is negative for one polarisation and positive for another, and that is the widest of several such stretches. But to count as hyperbolic it has to be larger in size than ε₂ in both, and no such range is 0.05 eV wide. Within that stretch it comes nearest at 1.36 eV, where ε is −11 + 21i across c and 7.0 + 20i along c."]}, "run_times": {"this_property": ["r²SCAN single point with independent-particle optics (4 atoms, 700 k-points, 175-point k-mesh for the optics, 75 bands, k·p interpolation between the k-points): 27 s on 4 vCPUs (AMD EPYC)."]}}